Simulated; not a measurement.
{"formula": "CrAu14Sn", "space_group": "Amm2", "property": "Mössbauer parameters", "of": {"nucleus": "119Sn"}, "method": {"name": "r²SCAN", "program": "dft", "known_error": "In our tests its isomer shifts missed 27 measured ones by 0.12 mm/s on average, and its splittings were typically a quarter off, and too large for tin(II)."}, "notes": ["The parameters are for atoms at rest. Velocities are for the γ ray of 23.87 keV. The splitting has the sign of eQVzz, for the excited level's tabulated quadrupole moment Q of −132 mb (Stone, IAEA, INDC(NDS)-0833, 2021).", "The hyperfine field rests on the calculated magnetic order, leaves out its orbital and dipolar parts, and isn't given as a value. At Sb in Pd₂MnSb it was 15% too large (Phys. Rev. C 13, OSTI 7362589).", "The isomer shift is against CaSnO₃ or SnO₂, from the density at the nucleus by a straight line that is fitted to the measured shifts of 27 sites. How well it ranks similar crystals hasn't been tested.", "Spin–orbit coupling is left out, which can move the gradients at and beside Au and Sn. In our tests it moved some heavy elements' by next to nothing, and Bi's in Bi₂Se₃ by over half.", "The gradients are those of the magnetic state, whose order, uneven filling of the orbitals or slight distortion can give a site a gradient or an asymmetry that the structure's symmetry forbids.", "The remaining notes are on the crystal's structure and ground state.", "r²SCAN puts the magnetic metals Cr, Fe and Co too low in energy beside many of their compounds, so one that has been made can seem unstable, most of all where that element is among its competing phases.", "A non-collinear magnetic order, of which none was calculated, may be lower.", "r²SCAN can give a metal moments that are too large, or that the real one lacks, and can choose the wrong order."], "caution": "The crystal's structure or ground state is in some doubt; see the notes after the results.", "structure": {"cell": {"a": 9.611, "b": 5.875, "c": 10.054}, "sites": [["Cr", "2a", 0, 0, 0], ["Au", "2b", 0.5, 0, 0.1562], ["Au", "2b", 0.5, 0, 0.6571], ["Au", "4c", 0.2471, 0, 0.8284], ["Au", "4c", 0.2544, 0, 0.326], ["Au", "4d", 0, 0.248, 0.251], ["Au", "4e", 0.5, 0.2489, 0.9073], ["Au", "8f", 0.2486, 0.2469, 0.0765], ["Sn", "2a", 0, 0, 0.5012]], "relaxed_in": "r²SCAN", "starting_structure": "a calculated one from the Alexandria database"}, "values": {"sites": {"Sn": {"isomer_shift_mm_per_s": 2.0, "quadrupole_splitting_mm_per_s": 0.92, "Vzz_1e21_V_per_m2": -11.1, "asymmetry": 0.1, "Vzz_axis": "along b (towards a neighbouring Cr)", "contact_hyperfine_field_T": null}}}, "ground_state": {"method": "r²SCAN", "program": "dft", "energy_above_hull_meV_per_atom": 37, "magnetic_order": "antiferromagnetic"}, "notes_on_the_results": {"notes": ["At Sn the calculation gives a contact hyperfine field of size 2.3 T.", "By Löwdin's projections, Sn's valence shell holds 1.61 s and 3.02 p electrons, of which the p orbital along the axis of Vzz holds 1.07 electrons, and the two across it 0.97 each on average. These counts move charge from anions to cations, so they compare only between sites with like neighbours, and to about 0.03 electron. In our tests an imbalance of under 0.2 electron followed the gradient poorly. In a few test crystals an s electron was worth about +3.6 mm/s of shift, and a p electron −0.4.", "The remaining notes are on the crystal's structure and ground state.", "In its magnetic order, a distortion strains the crystal by up to 0.4% and shifts atoms by up to 0.01 Å, which is averaged out in the structure that is given."]}, "run_times": {"this_property": ["r²SCAN single point with electric field gradients, 2 runs (32 atoms, spin-polarised): 6.7 min (96 k-points) and 14 min (192 k-points) on 16 vCPUs (Intel Xeon).", "r²SCAN single point (32 atoms, 384 k-points, spin-polarised): 43 min on 32 vCPUs (Intel Xeon).", "Together these used 28 vCPU-hours."]}}